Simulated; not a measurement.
{"formula": "Y6Ru2Ga", "space_group": "Immm", "property": "optical response and colour of a metal", "method": {"name": "r²SCAN", "program": "dft", "known_error": "In our tests on 21 metals, its reflectance near 633 nm missed the measured one by 4 percentage points in the median, but by 19 to 28 in copper, TiN and AuAl₂, and in an earlier test by 38 in VN."}, "notes": ["The spectrum is that of independent particles, without local fields or spin–orbit coupling. The free electrons' damping isn't calculated, but taken as 0.1 eV. The transitions between bands are smeared by 0.1 eV, and their lifetimes, which would smooth peaks and dips, are left out.", "A reflectance is a flat surface's at normal incidence, and the colour is that of its mirror reflection in daylight. They and ε are means over polarisations. The film is free-standing and has that mean ε, and the sunlight is AM1.5G. The sphere is far smaller than the wavelength, and a value for a range is a mean over photon energy.", "The lowest plasmon is taken as the first energy at which ε₁ rises through zero with an ε₂ under 2, or under 5 if that zero is sharp. The strongest peak of energy loss can lie far higher. Over 8 eV ε₁ often grazes zero, so the plasmon can be many eV wide, and another zero could have counted. Its energy hasn't been tested against measurement."], "structure": {"cell": {"a": 9.335, "b": 9.531, "c": 10.251}, "sites": [["Y", "8l", 0, 0.3044, 0.2425], ["Y", "8m", 0.1858, 0, 0.1703], ["Y", "8n", 0.2784, 0.3211, 0], ["Ru", "4g", 0, 0.1762, 0], ["Ru", "4i", 0, 0, 0.3758], ["Ga", "2b", 0, 0.5, 0.5], ["Ga", "2d", 0.5, 0, 0.5]], "relaxed_in": "r²SCAN", "starting_structure": "a calculated one from the Alexandria database"}, "values": {"unscreened_plasma_energy_of_free_electrons_eV": 1.6, "least_unscreened_plasma_energy_over_polarisations_eV": 1.52, "polarisation_of_plasmon_and_onset": "none, as they are those of the mean ε", "lowest_plasmon_eV": 12.58, "interband_onset_eV": null, "reflectance_percent": {"450 nm": 57, "550 nm": 55, "633 nm": 56, "650 nm": 57}, "permittivity_at_633_nm": {"ε1": -0.99, "ε2": 22}, "interband_ε2": {"0.5 eV": 57, "0.75 eV": 36, "1 eV": 35, "1.25 eV": 32, "1.5 eV": 28, "2 eV": 21, "3 eV": 13, "5 eV": 6.1}, "plasmonic_quality_−ε1/ε2_at_633_nm": 0.05, "colour_CIELAB": {"L*": 79, "a*": 0, "b*": -1, "C*": 1}, "sunlight_absorbed_by_an_opaque_piece_percent": 43, "daylight_through_a_10_nm_film_percent": 21, "width_of_hyperbolic_range_eV": 0.0, "absorption_of_a_small_sphere_in_water_um2_per_um3": {"400 to 700 nm": 15, "700 to 1350 nm": 4.6}, "mean_interband_ε2_from_800_to_2500_nm": 36}, "ground_state": {"method": "r²SCAN", "program": "dft", "energy_above_hull_meV_per_atom": 35, "magnetic_order": "none"}, "notes_on_the_results": {"notes": ["The free electrons' plasma energy is 1.60 eV (1.7 along a, 1.5 along b and 1.6 along c). The mean ε₁ first rises through zero at 0.62 eV, but with an ε₂ of 45 that is too damped to count as a plasmon. The lowest zero that is sharp, or has little loss, is the plasmon at 12.58 eV.", "The mean ε₂ of the transitions between bands is already over 1 at 0.3 eV, the lowest energy that is looked at, so no onset is given. A clear window, in which it stays under 1 just above the plasmon, is looked for only where the plasmon lies under 5 eV.", "At 633 nm, by axis, ε is 1.9 + 24i along a, −0.93 + 19i along b and −3.9 + 23i along c. Depending on the polarisation, it reflects 55% along a, 54% along b and 59% along c, a contrast of 5 points.", "The absorption of a small sphere of it in water has no strong, clear peak between 0.5 and 5 eV, but rises to 87 μm² per μm³ by 5 eV. The sphere's plasmon needs ε₁ near −3.5 and a small ε₂.", "From 1.55 eV to 2.37 eV, ε₁ is negative for one polarisation and positive for another, and that is the widest of several such stretches. But to count as hyperbolic it has to be larger in size than ε₂ in both, and no such range is 0.05 eV wide. Within that stretch it comes nearest at 1.79 eV, where ε is 4.9 + 24i along a, 0.15 + 24i along b and −5.5 + 26i along c."]}, "run_times": {"this_property": ["r²SCAN single point with independent-particle optics (18 atoms, 5×5×5 k-mesh, 318 bands, k·p interpolation between the k-points): 1.9 min on 16 vCPUs (Intel Xeon)."]}}